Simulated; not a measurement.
{"formula": "C12H15ClN4O7", "space_group": "P-1", "property": "refractive index and optical absorption", "method": {"name": "r²SCAN+rVV10 by independent particles, moved to HSE06's gap, without excitons, local fields, phonons or spin–orbit coupling", "program": "dft", "known_error": "In our tests on three crystals of molecules or rare-gas atoms the refractive index was 6 to 9% too high, partly because their relaxed cells are denser than the measured ones."}, "notes": ["Local fields, which are strong in a molecule or a molecular ion, would lower the index most along its bonds, and can halve the birefringence, though they hardly changed a carbonate's.", "The onsets rest on HSE06's gap, which is too narrow in such crystals, and leave out excitons, which lower a real edge and so take back much of that error, or reverse it. In our two tests, that gap lay 0.3 and 0.4 eV above the measured edge of absorption.", "Coordinates of k are in the reciprocal axes of the conventional cell."], "caution": "The crystal's structure or ground state is in some doubt; see the notes after the results.", "structure": {"cell": {"a": 7.246, "b": 9.619, "c": 10.401, "alpha": 92.64, "beta": 92.53, "gamma": 94.96}, "sites": [["C", "2i", 0.0006, 0.3213, 0.2933], ["C", "2i", 0.0604, 0.4545, 0.3431], ["C", "2i", 0.1745, 0.7014, 0.767], ["C", "2i", 0.2061, 0.4576, 0.7263], ["C", "2i", 0.2369, 0.8499, 0.809], ["C", "2i", 0.2373, 0.0325, 0.9785], ["C", "2i", 0.2477, 0.4789, 0.41], ["C", "2i", 0.2814, 0.5883, 0.7785], ["C", "2i", 0.3112, 0.333, 0.7363], ["C", "2i", 0.4291, 0.5275, 0.1436], ["C", "2i", 0.4677, 0.6033, 0.8434], ["C", "2i", 0.4865, 0.3461, 0.7996], ["H", "2i", 0.0782, 0.6222, 0.0673], ["H", "2i", 0.0892, 0.2367, 0.3009], ["H", "2i", 0.1158, 0.3718, 1.005], ["H", "2i", 0.1044, 0.2116, 0.6374], ["H", "2i", 0.1173, 0.8186, 0.9766], ["H", "2i", 0.1767, 0.8891, 0.5551], ["H", "2i", 0.1598, 0.1077, 0.9284], ["H", "2i", 0.2009, 0.9477, 0.4221], ["H", "2i", 0.2047, 0.0364, 0.0797], ["H", "2i", 0.2201, 0.6889, 0.4426], ["H", "2i", 0.2901, 0.1228, 0.696], ["H", "2i", 0.3261, 0.188, 0.3833], ["H", "2i", 0.3846, 0.0628, 0.9717], ["H", "2i", 0.4283, 0.6236, 0.5011], ["H", "2i", 0.4448, 0.0809, 0.3208], ["O", "2i", 0.0183, 0.3165, 0.9529], ["O", "2i", 0.1364, 0.8702, 0.4653], ["O", "2i", 0.2736, 0.5139, 0.0856], ["O", "2i", 0.3115, 0.9267, 0.7285], ["O", "2i", 0.3222, 0.0905, 0.3528], ["O", "2i", 0.3461, 0.379, 0.419], ["O", "2i", 0.4586, 0.2846, 0.115], ["N", "2i", 0.0407, 0.4367, 0.6656], ["N", "2i", 0.1909, 0.8913, 0.9246], ["N", "2i", 0.2325, 0.2146, 0.6832], ["N", "2i", 0.2992, 0.6071, 0.4563], ["Cl", "2i", 0.3877, 0.7977, 0.198]], "relaxed_in": "r²SCAN+rVV10", "starting_structure": "a measured one from the Crystallography Open Database"}, "values": {"refractive_index_at_long_wavelengths": 1.85, "electronic_permittivity": 3.43, "refractive_index_at_589_nm": 2.07, "refractive_index_at_589_nm_by_polarisation": {"at 30° from c": 1.62, "at 37° from b": 1.99, "at 54° from a": 2.51}, "birefringence_at_long_wavelengths": 0.501, "birefringence_at_589_nm": 0.896, "abbe_number": null, "onset_of_direct_absorption_at_1_per_μm_eV": 2.28, "onset_above_band_gap_eV": 0.0, "onset_of_direct_absorption_at_10_per_μm_eV": 2.34, "direct_absorption_at_589_nm_per_μm": 0, "efficiency_of_an_ideal_solar_cell_0.5_μm_thick_by_direct_absorption_percent": 13.1}, "ground_state": {"method": "r²SCAN+rVV10", "program": "dft", "energy_above_hull_meV_per_atom": 197, "magnetic_order": "none"}, "notes_on_the_results": {"notes": ["Every transition is moved up by 0.71 eV, which makes the least direct gap 2.28 eV, as in HSE06. That is also its band gap.", "The transition across r²SCAN+rVV10's least direct gap, at the zone-boundary point k = (0.5, 0, 0), is weak: its Kane energy 2|p|²/m is 0.15 eV, as a mean over polarisations. The first transition at that point whose mean Kane energy is 1 eV or more lies 1.80 eV higher. But absorption is strong just above that gap, so the transition across the least direct gap doesn't describe the edge.", "Some polarisation reaches 1 per μm at 2.28 eV, and at 2.56 eV all of them do, a spread of 0.28 eV. The first polarisation lies at 51° from c and the last at 50° from b, 50° apart.", "Up to 9 eV, the mean ε₂, smoothed by 0.1 eV, has 9 peaks, of which the lowest in energy and the most prominent are 1.8 at 2.4 eV, 2.8 at 3.8 eV, 2.6 at 4.6 eV and 2.2 at 6.7 eV.", "The mean index doesn't rise from 656 nm to 486, where it is 1.98 and 1.82, so it has no Abbe number.", "Sunlight (AM1.5G) offers 9.3 mA/cm² above the band gap of 2.28 eV, of which a film 500 nm thick on a mirror, with no reflection at its front, absorbs 7.2. With only the radiative loss of a perfect absorber with that gap, a film's efficiency would be 13.1%.", "The remaining notes are on the crystal's structure and ground state.", "In our tests on crystals of molecules, so narrow a gap in r²SCAN+rVV10 was typically 25 to 40% narrower than HSE06's, which may itself be too narrow."]}, "run_times": {"this_property": ["HSE06 single point with band energies (78 atoms, 12 k-points, bands at 7 k-points): 27 s on 32 vCPUs (AMD EPYC).", "r²SCAN+rVV10 single point with independent-particle optics (78 atoms, 24 k-points, 312 bands, k·p interpolation between the k-points): 39 s on 16 vCPUs (AMD EPYC).", "r²SCAN+rVV10 single point with independent-particle optics (78 atoms, 24 k-points, 1 k-point for the optics, 99 empty bands): 41 s on 16 vCPUs (AMD EPYC).", "Together these used 36 vCPU-minutes."]}}